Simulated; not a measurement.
{"formula": "SmBO3", "space_group": "P-1", "property": "orbital make-up of the electronic states", "method": {"name": "r²SCAN, with Löwdin's projections of the states", "program": "our DFT code", "known_error": "In our tests on 61 crystals, our DFT code and VASP agreed within 0.05 eV on a centre and 1 point on a share nine times in ten, but another choice of orbitals often changes a share by 10 to 60% of itself, and typically moves a centre by 0.1 eV, or by 0.3 for an early metal's d and 0.7 for a metal's p."}, "notes": ["Our DFT code projects the states on free atoms' orbitals, made orthogonal by Löwdin's method, and our own script averages over energy, so counts and shares are approximate.", "A shell's centre is the mean energy of the middle 80% of its filled states, over all its element's atoms, and its marks are the means around their 10% and 90% points. Its count includes its share of the bonds, so a formally empty shell has one too.", "What a shell has below the lowest energy that is counted, as in the 2s bands of N, O and F, is left out, so its count can be short.", "Energies are from the valence-band top, and states are counted down to −12 eV. A shell may have gaps between its marks, so its centre is a mean and needn't be a level. Weight in a distant band can pull a mark far out, and the centre too.", "The shares of the highest filled and the lowest empty state are means over any states that are degenerate with them. Those within 0.3 eV can differ, since a flatter band nearby can outweigh that state.", "The rest of the states lies in shells that aren't named, such as most elements' outer s, or in no orbital, as between the atoms. Most metals' empty p shells aren't projected on, so their neighbours' counts and shares take in part of that weight.", "The d shell of Sm is wide enough to take in part of the neighbours' states, so its weight in the filled states can be too high.", "The remaining notes are on the crystal's structure and ground state.", "A measured crystal that otherwise matches it is reported with a distortion to a lower symmetry, which the calculated one lacks.", "A real form can lie above another if it is made at high pressure or temperature. DFT can also misrank two forms, as r²SCAN puts rutile above anatase, and hcp Co above bcc.", "Sm is calculated as trivalent, with its 4f electrons held in the core, so their moment and levels are left out. Its PAW file is pslibrary's, regenerated with an added f projector that was set by agreement with VASP.", "Sm's empty 4f level may really lie below the conduction band, and narrow the gap.", "The gap in r²SCAN is usually too narrow, unless a real 4f level lies inside it."], "caution": "The crystal's structure or ground state is in some doubt; see the notes after the results.", "values": {"filled_shells": {"Sm 5d": {"electrons_per_atom": 1.2, "centre_eV": -3.0, "lower_mark_eV": -5.4, "upper_mark_eV": -0.9}, "B 2p": {"electrons_per_atom": 1.0, "centre_eV": -4.17, "lower_mark_eV": -5.0, "upper_mark_eV": -2.9}, "O 2p": {"electrons_per_atom": 4.9, "centre_eV": -2.47, "lower_mark_eV": -5.2, "upper_mark_eV": -0.5}}, "shares_within_0.3_eV_of_the_valence_band_top_percent": {"O 2p": 95, "Sm 5d": 3, "the rest": 2}, "shares_within_0.3_eV_of_the_conduction_band_bottom_percent": {"Sm 5d": 77, "B 2p": 10, "O 2p": 6, "the rest": 7}, "shares_of_the_highest_filled_state_percent": {"O 2p": 96, "Sm 5d": 2, "the rest": 1}, "shares_of_the_lowest_empty_state_percent": {"Sm 5d": 80, "B 2p": 10, "O 2p": 5, "the rest": 5}}, "structure": {"cell": {"a": 6.234, "b": 6.487, "c": 6.492, "alpha": 93.09, "beta": 107.9, "gamma": 107.44}, "sites": [["Sm", "2i", 0.0589, 0.3455, 0.271], ["Sm", "2i", 0.4377, 0.2178, 0.8133], ["B", "2i", 0.0228, 0.7861, 0.2405], ["B", "2i", 0.4906, 0.2712, 0.2763], ["O", "2i", 0.0305, 0.0262, 0.7706], ["O", "2i", 0.0892, 0.3636, 0.6464], ["O", "2i", 0.1499, 0.7169, 0.1281], ["O", "2i", 0.3752, 0.3845, 0.1279], ["O", "2i", 0.3781, 0.8343, 0.7971], ["O", "2i", 0.4541, 0.2662, 0.4708]], "relaxed_in": "r²SCAN", "starting_structure": "a calculated one from the Materials Project"}, "ground_state": {"method": "r²SCAN", "program": "our DFT code", "energy_above_hull_meV_per_atom": 10, "magnetic_order_without_4f_moments": "none"}, "notes_on_the_results": {"notes": ["The remaining notes are on the crystal's structure and ground state.", "The crystal lies 10 meV per atom above another structure of this formula, one built by analogy with a form of GdBO₃, in space group C2/c."]}, "run_times": {"this_property": ["Our DFT code, r²SCAN single point with density of states (20 atoms, 80 k-points, 810-point k-mesh for the density of states): 44 s on 16 vCPUs (AMD EPYC)."]}}